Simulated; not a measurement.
{"film": "amorphous In–Ga–Zn oxide (In:Ga:Zn = 4:1:1)", "defect": "an added O₂ molecule", "series": "O₂ molecules in amorphous In–Ga–Zn oxide (In:Ga:Zn = 4:1:1), from site to site", "method": "Plane-wave PAW DFT in our DFT code, at the one k-point (¼, ¼, ¼) and at the film's own fixed lattice. r²SCAN found the structures, with the middle of a smooth cutoff at 330 eV in the searches and then at 540 eV. HSE06, DD-PBE0 and HISS are single points at those structures, at 510 eV. DD-PBE0 has 1/ε∞ = 0.257 of exact exchange, by the film's calculated ε∞, and HISS is a double range-separated hybrid. An even number of electrons was relaxed without spin, and then tested for a lower magnetic state in r²SCAN, but not in the hybrids. \"HSE06, relaxed\" is no single point, but has each structure converged again in HSE06. At each charge DFT relaxed starting structures about the site. Where a first round of those gave a form of the wanted sort, with an even number of electrons, a learned potential proposed more. The lowest form of that sort was taken, which needn't be the lowest in the cell. Where hops were searched, it then settled, step by step, into any lower minimum that it reaches with its charge kept, either over less than 0.2 eV or, if that minimum is no hop away, by a way no higher than its lowest hop. The film wasn't annealed about it. The two added O stay bonded: as a molecule at 0, a superoxide at −1 and a peroxide at −2. Unlike other even forms, the molecule was relaxed with spin, as a triplet, and has to keep at least 1.4 of its spin of 2 on its own atoms. Two separate added O may lie lower, and so may the charge −4, as two oxide ions. The first starts lay within about 3.5 Å of the chosen O, and were followed wherever they relaxed to. No dispersion correction was added, which would lower a molecule's energy in the film. Its turning and rattling are treated as harmonic vibrations, which is crude in a wide void. A formation energy has the Fermi level at the same method's conduction edge, counts O from ½O₂ at rest, and has Kumagai and Oba's correction for a charge's images. A level (q/q′) is the Fermi level at which those charges' lowest forms tie. Unless they say otherwise, levels are counted from the same method's conduction edge in the perfect cell, with its atoms at rest, so a positive one is in the band. The valence edge is that cell's highest filled level, and a level under it means that the holes would rather be in the band. Two charges' forms may lie at different places, and what is calculated from both then includes the energy of that move. The edges are from a 2×2×2 mesh through Γ. Electrons that spread over more than a quarter of the atoms are the band's, and give no value. Atoms' charges and spins, lengths and harmonic wavenumbers are r²SCAN's, the last with all but the defect's own atoms held. A free energy adds the ideal gases, those atoms' modes and an O₂'s spin states, less the chosen O's three modes for each O of the film that those atoms include or replace, and no other change in the film's vibrations or edges. To see whether the glass itself had relaxed, each of r²SCAN's forms was undone and relaxed, which can miss a gain. A form one hop away wasn't, and may include one. It's the end of a hop that was recorded, and others may end lower. In, Ga and Zn count as bonded to O, F or N within 2.65, 2.35 and 2.5 Å, and to Cl within 0.35 more. Two anions are bonded within 2.1 Å, or 2.3 with Cl. A metal's count of O leaves out an added O₂. Its bond to O is broken or made if it passes that length by 0.15 Å on both sides. Coordinates are in Å from the middle of the defect's anions, or from the O that has most of a lone hole, as are a form's distances to the chosen site and to other forms. The film's change leaves out any atom that is added or taken out, with its bonds.", "film's_making": "The film is modelled by 7 cubic, periodic and stoichiometric cells of 174 atoms, with no surface and no hydrogen of their own. A learned potential cooled each from a melt, at 10 K/ps from 1,900 to 700 K, at no pressure. 1 more of this film's cells was dropped for beginning to crystallise. r²SCAN relaxed the cells to zero pressure, though a cube keeps a shear stress of about 1 GPa, and aged them: it put a vacancy (neutral, and +2) or a proton at each O, or a hydride beside each metal atom, relaxed, undid that and relaxed again, and kept any form that was over 0.04 eV lower with no O–O or metal–metal bond. A wider search can still find lower ones. A sputtered or ALD film isn't made so, and its structure may differ.", "known_errors": "At 30 sites of ten such defects in three compositions, r²SCAN's search was repeated with up to twice the starts and other random shakes. Of their 55 forms, 51 kept their energy within 0.05 eV. The other four differed by 0.3 to 0.5 eV (20 to 35% of r²SCAN's mean gap), two each way, so a search can miss a lower form. In cells four times as large, relaxed again in r²SCAN at the lower cutoff and with no new search, 55 formation energies moved by 0.13 eV, and 39 levels by 0.12 (root mean squares; both about 9% of that gap). Those of charged added O, of two holes and of two trapped electrons moved by up to 0.5. At the same structures, 16 r²SCAN levels differed in VASP by 0.04 eV, and 47 formation energies by 0.08 (root mean squares; 3 and 6% of that gap). From each method's conduction edge, 27 two-electron levels of added O, and of N, F or Cl in an O's place, lay on average 0.60 eV higher in r²SCAN than in the RPA with G₀W₀'s edge, and 0.42 higher in HSE06 (20 and 14% of G₀W₀'s gap). DD-PBE0's and HISS's differed from the RPA's by 2 and 4% of it (root mean squares).", "lab_check": "No energy or level of this defect in an amorphous film was compared with a measurement, so those and their trends with composition are unchecked. We found no sound measured energy of a peroxide of In, Ga or Zn. In crystals, the enthalpies of making Li₂O₂, SrO₂ and BaO₂ from their metals' oxides and O₂ were compared with measured ones, at 298 K and with r²SCAN's harmonic modes. HSE06's were too high by 0.29 eV for each added O (a root mean square; 49% of their size), which misses our bar of 0.2 eV, DD-PBE0's by 49%, HISS's by 41% and r²SCAN's by 27%. HSE06's changes between metals were off by 17% of the measured changes, within our bar of 50%. HSE06's gap of amorphous InGaZnO₄ is 21% under measured ones, and DD-PBE0's and HISS's are 8 to 9% over.", "cell": {"atoms": "In48 Ga12 Zn12 O102", "side_Å": 13.24, "film's_density_g/cm³": 6.37}, "site": "cell 7, site 91, an O that was chosen beside its cell's widest void", "cell's_gap_eV": {"r²SCAN": 1.05, "HSE06": 2.12, "DD-PBE0": 2.87, "HISS": 3.0, "HSE06, relaxed": 2.22}, "calculated_static_permittivity_in_the_correction": 14.0, "charges": [{"charge": "0", "starting_structures": "28, of which 6 shared their charge with a band, or had another spin on the molecule", "it_is": "a triplet O₂ molecule", "bonds": ["O–O at 1.214 Å"], "its_anions": [{"atom": "O", "its_metals_(and_how_many_O_each_has)": "Zn at 2.33 Å (4 O)", "Bader_charge_e": -0.11, "spin": 0.84}, {"atom": "O", "its_metals_(and_how_many_O_each_has)": "none", "Bader_charge_e": -0.04, "spin": 0.93}], "from_the_chosen_site_Å": 2.55, "film's_change": {"furthest_move": "O by 0.36 Å"}, "its_own_atoms'_wavenumbers_cm⁻¹": [1507, 287, 228, 140, 121, 80], "formation_energy_eV": {"r²SCAN": 0.6, "HSE06": 1.05, "DD-PBE0": 1.03, "HISS": 0.92, "HSE06, relaxed": 1.03}, "to_add_for_a_free_energy_eV": {"against": "0.2 bar of O₂", "100 °C": 0.63, "250 °C": 0.87}}, {"charge": "−1", "starting_structures": "14, of which 2 shared their charge with a band, or had another spin on the molecule", "it_is": "a superoxide ion", "bonds": ["O–O at 1.329 Å"], "its_anions": [{"atom": "O", "its_metals_(and_how_many_O_each_has)": "Zn at 2.11 Å (3 O)", "Bader_charge_e": -0.32, "spin": 0.51}, {"atom": "O", "its_metals_(and_how_many_O_each_has)": "Ga at 1.99 Å (4 O), In at 2.47 Å (4 O)", "Bader_charge_e": -0.53, "spin": 0.31}], "from_the_chosen_site_Å": 2.32, "film's_change": {"furthest_move": "O by 0.43 Å", "bonds_made": "1 In–O"}, "its_own_atoms'_wavenumbers_cm⁻¹": [1121, 522, 361, 273, 223, 190], "highest_filled_Kohn–Sham_level,_where_it's_over_the_valence_edge_and_lies_at_the_defect,_from_the_conduction_edge_eV": {"HSE06, relaxed": -1.98}, "formation_energy_eV": {"r²SCAN": 0.47, "HSE06": 0.76, "DD-PBE0": 0.4, "HISS": 0.14, "HSE06, relaxed": 0.7}, "of_which_the_images'_correction_in_r²SCAN_eV": 0.09, "to_add_for_a_free_energy_eV": {"against": "0.2 bar of O₂", "100 °C": 0.73}}, {"charge": "−2", "starting_structures": "40", "it_is": "a peroxide ion", "bonds": ["O–O at 1.469 Å"], "its_anions": [{"atom": "O", "its_metals_(and_how_many_O_each_has)": "Zn at 2.03 Å (3 O), Zn at 2.13 Å (4 O)", "Bader_charge_e": -0.65}, {"atom": "O", "its_metals_(and_how_many_O_each_has)": "Ga at 1.96 Å (4 O), Ga at 2.04 Å (4 O), In at 2.38 Å (4 O)", "Bader_charge_e": -0.77}], "from_the_chosen_site_Å": 2.33, "film's_change": {"furthest_move": "O by 0.79 Å", "move_over_0.5_Å": "3 O", "bonds_broken": "1 In–O and 1 Ga–O", "bonds_made": "1 In–O"}, "its_own_atoms'_wavenumbers_cm⁻¹": [884, 553, 454, 349, 289, 282], "highest_filled_Kohn–Sham_level,_where_it's_over_the_valence_edge_and_lies_at_the_defect,_from_the_conduction_edge_eV": {"r²SCAN": -0.55, "HSE06": -1.64, "DD-PBE0": -2.4, "HISS": -2.59, "HSE06, relaxed": -1.56}, "formation_energy_eV": {"r²SCAN": 0.21, "HSE06": 0.32, "DD-PBE0": -0.36, "HISS": -0.68, "HSE06, relaxed": 0.23}, "of_which_the_images'_correction_in_r²SCAN_eV": 0.35, "to_add_for_a_free_energy_eV": {"against": "0.2 bar of O₂", "100 °C": 0.78}}], "between_the_charges'_forms_in_r²SCAN_Å": {"0 and −1": 2.4, "0 and −2": 2.5, "−1 and −2": 0.4}, "levels_from_the_conduction_edge_eV": {"(0/−2)": {"r²SCAN": -0.19, "HSE06": -0.36, "DD-PBE0": -0.69, "HISS": -0.8, "HSE06, relaxed": -0.4}, "(0/−1)": {"r²SCAN": -0.13, "HSE06": -0.29, "DD-PBE0": -0.62, "HISS": -0.78, "HSE06, relaxed": -0.33}, "(−1/−2)": {"r²SCAN": -0.26, "HSE06": -0.43, "DD-PBE0": -0.76, "HISS": -0.82, "HSE06, relaxed": -0.47}}, "correlation_energy_U,_the_second_electron's_level_less_the_first's_eV": {"r²SCAN": -0.13, "HSE06": -0.14, "DD-PBE0": -0.14, "HISS": -0.05, "HSE06, relaxed": -0.14}, "stablest_of_these_charges_at_the_conduction_edge,_before_any_hop": {"r²SCAN": "−2", "HSE06": "−2", "DD-PBE0": "−2", "HISS": "−2", "HSE06, relaxed": "−2"}, "those_methods_agree_on_it": true, "note_on_the_runs": "A run of rough relaxations has up to four, with the time of all and the steps of the longest.", "run_times": ["rough r²SCAN relaxations of a search, in our DFT code, 7 runs (176 atoms): 697 to 1,841 s each on 8 vCPUs (AMD EPYC, Intel Xeon).", "rough r²SCAN relaxations of a search, in our DFT code, 27 runs (174 to 176 atoms): 108 to 2,666 s each on 4 vCPUs (AMD EPYC, Intel Xeon).", "relaxations with a learned potential, and not DFT, 2 runs (176 atoms): 6 to 8 s each on one shared H100.", "r²SCAN relaxation and single point, in our DFT code (176 atoms): 819 s on 16 vCPUs (Intel Xeon).", "single points in HSE06, DD-PBE0, HISS, with the search for lower states, in our DFT code, 3 runs (176 atoms): 42 to 289 s each on one H100.", "HSE06 relaxation and single point, in our DFT code, 3 runs (176 atoms): 29 to 104 s each on one H100.", "r²SCAN force constants by finite differences, in our DFT code, 4 runs (174 to 176 atoms): 236 to 1,976 s each on 8 vCPUs (AMD EPYC, Intel Xeon).", "r²SCAN relaxation and single point, in our DFT code, 2 runs (176 atoms): 367 to 386 s each on 8 vCPUs (AMD EPYC, Intel Xeon).", "the molecule O₂ in each method, in our DFT code (2 atoms): 58 s on one H200.", "rough r²SCAN relaxations of a search, in our DFT code (174 atoms): 11 s on one H200.", "r²SCAN relaxation and single point, in our DFT code (174 atoms): 15 s on one H200.", "single points in HSE06, DD-PBE0, HISS, with the search for lower states, in our DFT code (174 atoms): 43 s on one H200.", "HSE06 relaxation and single point, in our DFT code (174 atoms): 33 s on one H200.", "single points in r²SCAN, HSE06, DD-PBE0, HISS, with the search for lower states, in our DFT code (174 atoms): 137 s on one H200.", "single points in HSE06, with the search for lower states, in our DFT code (174 atoms): 41 s on one H200."]}